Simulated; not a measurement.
{"formula": "Al2AsP", "space_group": "P-4m2", "property": "self-trapping of a carrier as a small polaron", "of": {"carrier": "electron"}, "method": {"name": "r²SCAN supercell at one k-point, searched from several distortions in PBEsol, with the carrier's self-interaction avoided by taking its energy from an orbital of the distorted, neutral cell and its forces from a run with a twentieth of it", "program": "VASP 6.6.1, with our DFT code for the permittivities", "known_error": "In 34 cases in oxides and halides, of which only three were free holes, it agreed with measurement on whether a carrier traps itself."}, "notes": ["A starting distortion around a single atom was calculated for Al, and for no other element.", "The remaining notes are on the crystal's structure and ground state.", "The gap in r²SCAN is typically 20 to 30% too narrow, by our tests."], "caution": "Some of these results are doubtful; see the notes after them.", "structure": {"cell": {"a": 3.943, "c": 5.578}, "sites": [["Al", "2g", 0, 0.5, 0.2581], ["As", "1a", 0, 0, 0], ["P", "1c", 0.5, 0.5, 0.5]], "relaxed_in": "r²SCAN", "starting_structure": "a calculated one, made by putting other elements into a structure from the Materials Project or the Crystallography Open Database and relaxing it with the learned potential PET-OMat"}, "values": {"trapping_energy_eV": 0.0}, "ground_state": {"method": "r²SCAN", "program": "our DFT code", "energy_above_hull_meV_per_atom": 7, "magnetic_order": "none"}, "notes_on_the_results": {"notes": ["The supercell has 48 atoms, and its images lie 10.4 Å apart. In that cell, at one mean-value k-point, away from Γ, VASP relaxed two starting distortions with PBEsol, in which none bound the electron, and then the likeliest of them with r²SCAN. In r²SCAN, at that k-point, the undistorted cell's lowest empty orbital is 62% on Al, 23% on As and 15% on P, counting only what lies within spheres about the atoms, which would miss much of it if it is s-like.", "No self-trapped electron was found. From the likeliest starting structure it spread too far to count as localised in both functionals, even when the forces that it exerts on the atoms were artificially increased. So the trapping energy is given as 0. A large polaron, wider than the cell, isn't ruled out.", "Another form of this crystal is 3 meV per atom lower, so this one may be unstable to a distortion that this supercell can't hold."]}, "run_times": {"this_property": ["Our DFT code, r²SCAN single point (4 atoms, 96 k-points): 5 s on 4 vCPUs (AMD EPYC).", "Our DFT code, r²SCAN DFPT Γ-point phonons, permittivity and Born charges with their ground state (4 atoms, 245 k-points, 700-point k-mesh for the density and further k-points of its own for the field's response): 57 s on 4 vCPUs (AMD EPYC)."]}}